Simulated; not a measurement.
{"formula": "TbAuGe", "space_group": "P6_3mc", "property": "orbital make-up of the electronic states", "method": {"name": "r²SCAN, with Löwdin's projections of the states", "program": "our DFT code", "known_error": "In our tests on 61 crystals, our DFT code and VASP agreed within 0.05 eV on a centre and 1 point on a share nine times in ten, but another choice of orbitals often changes a share by 10 to 60% of itself, and typically moves a centre by 0.1 eV, or by 0.3 for an early metal's d and 0.7 for a metal's p."}, "notes": ["Our DFT code projects the states on free atoms' orbitals, made orthogonal by Löwdin's method, and our own script averages over energy, so counts and shares are approximate.", "A shell's centre is the mean energy of the middle 80% of its filled states, over all its element's atoms, and its marks are the means around their 10% and 90% points. Its count includes its share of the bonds, so a formally empty shell has one too.", "Energies are from the Fermi level, and states are counted down to −12 eV, or −17 for Tb 5d, Ge 4s and Ge 4p. A shell may have gaps between its marks, so its centre is a mean and needn't be a level. Weight in a distant band can pull a mark far out, and the centre too.", "Densities of states are of both spins, and are converged to about 5%, except beside narrow peaks and in dips. Those at the Fermi level are averaged over about 0.1 eV, so beside a steep edge they take in its tail.", "The rest of the states lies in shells that aren't named, such as most elements' outer s, or in no orbital, as between the atoms. Most metals' empty p shells aren't projected on, so their neighbours' counts and shares take in part of that weight.", "The d shell of Tb is wide enough to take in part of the neighbours' states, so its weight in the filled states and at the Fermi level can be too high.", "These states are calculated without spin–orbit coupling, which would split Au 5d.", "The remaining notes are on the crystal's structure and ground state.", "Tb is calculated as trivalent, with its 4f electrons held in the core, so their moment and levels are left out. Its PAW file is pslibrary's, regenerated with an added f projector that was set by agreement with VASP.", "The ground state's values with spin–orbit coupling are our DFT code's without it, plus the changes that VASP finds in r²SCAN, since our DFT code can't add it with our PAW files that hold 4f electrons in the core."], "caution": "Some of these results are doubtful; see the notes after them.", "structure": {"cell": {"a": 4.429, "c": 7.402}, "sites": [["Tb", "2a", 0, 0, 0], ["Au", "2b", "1/3", "2/3", 0.215], ["Ge", "2b", "1/3", "2/3", 0.791]], "relaxed_in": "r²SCAN", "starting_structure": "a calculated one from the Materials Project"}, "values": {"filled_shells": {"Tb 5d": {"electrons_per_atom": 2.2, "centre_eV": -3.64, "lower_mark_eV": -8.4, "upper_mark_eV": -1.3}, "Au 5d": {"electrons_per_atom": 9.5, "centre_eV": -5.96, "lower_mark_eV": -6.8, "upper_mark_eV": -4.5}, "Ge 4s": {"electrons_per_atom": 1.4, "centre_eV": -9.58, "lower_mark_eV": -10.8, "upper_mark_eV": -4.2}, "Ge 4p": {"electrons_per_atom": 3.2, "centre_eV": -3.6, "lower_mark_eV": -6.8, "upper_mark_eV": -1.5}}, "states_at_the_fermi_level_per_eV_per_atom": 0.13, "mean_states_per_eV_per_atom_in_ranges_from_the_fermi_level": {"−1.5 to 0 eV": 0.15, "−0.3 to 0 eV": 0.039, "0 to 0.3 eV": 0.7, "0 to 1.5 eV": 0.57}, "shares_at_the_fermi_level_percent": {"Tb 5d": 66, "Ge 4p": 13, "Au 5d": 8, "Ge 4s": 1, "the rest": 11}, "states_at_the_fermi_level_per_eV_per_atom_of_its_element": {"Tb 5d": 0.25, "Au 5d": 0.031, "Ge 4s": 0.005, "Ge 4p": 0.051}}, "ground_state": {"method": "r²SCAN", "program": "our DFT code", "energy_above_hull_meV_per_atom": 0, "magnetic_order_without_4f_moments": "none"}, "notes_on_the_results": {"notes": ["Averaged over about 0.1 eV, the curve that gives the ranges' means has 0.270 at its own Fermi level, so the figures at the Fermi level depend much on how the states are smeared and sampled.", "Within 1.5 eV of the Fermi level the density of states, per eV and atom and averaged over about 0.1 eV, is highest (1.04) at +0.35 eV. It stays above half of that from +0.08 to +0.78 eV. Within 1.5 eV of the Fermi level it is lowest (0.031) at −0.20 eV."]}, "run_times": {"this_property": ["Our DFT code, r²SCAN single point with density of states (6 atoms, 405 k-points, 2,601-point k-mesh for the density of states): 44 s on 4 vCPUs (AMD EPYC)."]}}